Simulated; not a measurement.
{"material": "amorphous SiO₂/largely crystalline HfO₂ with an oxide layer of Rb, at 10.9×10¹⁴ cations/cm²", "family": "thinner and thicker dipole layers between amorphous silica and largely crystalline hafnia", "design": {"dopant": "Rb", "codopant": null, "share": 50, "cations": 12}, "added_cations_1e14_per_cm2": {"Rb": 10.88}, "method": "Learned potentials made this structure. NEP89 quenched the two films, and PET-MAD relaxed them, and then, with every mass set to 25 u, melted the middle of the stack at 5000 K, held it at 3200 K for 4.5 ps, cooled it to 1400 K in 9 ps and then to 100 K, and relaxed it. r²SCAN at 500 eV (PAW, Γ point, dipole correction) then relaxed it for up to 12 steps, towards 0.12 eV/Å. Atoms tagged 0 stayed where the potentials put them, and those tagged 2 moved as one body. The undoped stacks' and crystalline oxides' values were calculated beforehand in the DFT code, with the same PAW files. A threshold shift is the vacuum step of a blank, which is the same stack with a layer of HfO₂, less this stack's. The blank's layer has as many cations as this one. What HSE06 adds to the blank is taken from a blank with eight. No cell was tested for whether bonds still join the silica to the hafnia.", "check_against_measurements": "At this dose the method failed its check. With La, Al and Y, mean shifts from the blank were 0.37 V off, where predicting no shift gives 0.29, though the three came out in the measured order. From the stack with no layer, which wasn't the check's zero, they were 0.20 V off. The measured values were interpolated or scaled from other doses, and the other elements and quantities are unchecked at this one. No measured shift was compared for Rb.", "limits": "There is no silicon channel, gate metal or fixed charge, and the layer was put at the interface by hand. The potentials have no explicit long-range electrostatics. PET-MAD's energies favour large dipoles more than r²SCAN's do, so it probably exaggerates differences between layers. The slab's free faces can set its gap. The melt's height is fixed by an assumed volume for each oxide, which the added thickness mostly repeats.", "note": "This is one small glass. Its step scatters from glass to glass by 0.6 to 1.2 V, depending on the layer, so only the mean of many is a prediction. A state's shares are as the DFT code divides it among the atoms, and another division would give other shares.", "zero_of_the_shifts": "The blank only adds HfO₂ to HfO₂, which should shift nothing, yet its vacuum step lies 0.41 ± 0.05 V from that of the stack with no layer, for an unknown cause. So the zero of these shifts is unsure by about that much, and those from the blank were mostly more negative than the measured ones.", "threshold_shift_of_all_cells_V": {"mean": -2.973, "standard_error": 0.124, "cells": 98, "mean_from_the_stack_with_no_layer": -2.576}, "r2SCAN": {"vacuum_step_hafnia_less_silica_eV": -0.269, "slab_gap_eV": 3.703, "highest_filled_state_shares": {"O": 0.93, "Si": 0.03, "Hf": 0.03, "Rb": 0.02}, "lowest_empty_state_shares": {"O": 0.42, "Si": 0.05, "Hf": 0.04, "Rb": 0.48}, "threshold_shift_V": -1.016, "largest_force_left_eV_per_angstrom": 0.391, "dopants": {"Rb": {"effective_coordination_number": 5.23, "oxygen_bond_angstrom": 2.845, "share_of_its_oxygens_on_Si": 0.74, "share_of_its_oxygens_on_Hf": 0.29}}, "Si_O_Si_bridges": 46, "oxygens_on_one_Si": 6, "O_O_bonds": 0}, "structure_from_the_learned_potentials": {"cell_angstrom": [10.5, 10.5, 31.0], "elements": "O O Si Si Si Si O Si O O O Si O O O O O O O O Si Si Si Si O O O O O O O Si O O O O O O Si O Si O O O Si Si Si Si O O Si Si Si O O O Si O O O O O O Si Si Si O O O O O O Hf O O O Hf O Hf O O Hf Hf O Hf O O O O Hf O Hf Hf O O O O O O O O O O O O O O O O Hf O O Hf Hf O Hf O O O O Hf Hf Hf O Hf Hf Hf Hf O O O O O O Hf O O O O Hf Hf O O Hf O Rb Rb Rb Rb O O Rb Rb Rb Rb Rb O Rb Rb Rb O O", "tags": "010000111110011101010010010000100010011011011011111011111011000100110000112111222221222122211122112221212111111212222112121212211211222112112121111111111111111111", "positions_angstrom": [[1.488, 1.186, 7.04], [7.009, 1.081, 10.166], [5.208, 3.607, 6.384], [2.001, 6.512, 8.605], [0.108, 1.765, 7.734], [2.524, 10.424, 6.814], [0.509, 5.18, 11.411], [9.008, 2.493, 13.246], [5.648, 2.776, 11.892], [5.52, 0.201, 12.113], [7.566, 3.298, 13.211], [10.142, 4.735, 8.034], [2.964, 9.984, 8.333], [1.226, 7.412, 12.554], [3.998, 9.52, 10.376], [9.85, 2.732, 14.553], [0.076, 7.246, 5.24], [8.646, 0.908, 13.041], [6.92, 10.474, 6.253], [6.409, 9.041, 10.523], [5.449, 0.636, 6.586], [6.545, 5.991, 6.526], [4.597, 5.925, 11.562], [3.738, 6.014, 6.249], [5.057, 3.62, 8.001], [6.707, 4.08, 10.136], [7.717, 6.801, 5.77], [5.443, 2.107, 5.907], [2.614, 6.814, 5.416], [1.752, 9.341, 5.882], [2.077, 6.999, 10.14], [5.653, 4.68, 9.064], [9.348, 0.839, 7.225], [1.266, 7.563, 7.609], [8.866, 9.809, 10.943], [9.539, 5.99, 7.214], [3.376, 6.123, 7.834], [5.007, 7.441, 11.585], [1.7, 6.27, 11.57], [9.103, 8.836, 6.355], [5.012, 9.126, 11.63], [0.344, 1.66, 9.29], [10.342, 3.314, 7.254], [9.763, 2.955, 11.814], [6.813, 4.035, 11.857], [9.23, 7.217, 6.17], [5.662, 1.419, 11.072], [8.851, 9.841, 12.628], [4.532, 5.335, 10.041], [9.343, 4.484, 9.444], [9.606, 4.381, 11.056], [4.172, 0.146, 9.212], [3.302, 9.777, 14.312], [8.284, 5.055, 11.725], [10.339, 7.265, 14.863], [1.941, 8.858, 14.638], [0.648, 8.204, 13.885], [7.96, 9.428, 8.45], [4.276, 1.499, 10.139], [7.761, 8.896, 13.232], [6.523, 4.466, 5.958], [3.907, 4.44, 5.821], [3.986, 0.092, 6.067], [7.543, 10.036, 9.988], [1.427, 7.761, 5.992], [8.323, 10.082, 7.023], [5.736, 5.168, 12.459], [3.074, 5.573, 12.133], [5.176, 6.732, 6.059], [1.083, 5.178, 8.645], [6.45, 5.825, 8.176], [5.37, 0.556, 8.206], [7.578, 1.759, 21.56], [2.607, 3.082, 21.185], [7.536, 4.339, 23.937], [0.34, 5.807, 19.966], [5.642, 9.736, 20.358], [9.281, 2.981, 22.035], [7.537, 8.12, 25.316], [0.541, 6.873, 23.735], [4.036, 4.345, 23.947], [5.787, 5.455, 24.22], [4.035, 8.123, 25.322], [7.839, 5.628, 19.891], [5.787, 0.211, 24.229], [0.536, 4.344, 23.946], [9.286, 1.574, 25.709], [8.006, 2.792, 19.842], [2.285, 1.579, 25.716], [4.036, 2.875, 25.34], [5.787, 1.576, 25.706], [0.38, 6.972, 21.6], [7.491, 6.658, 21.535], [2.22, 6.04, 22.025], [2.287, 9.271, 25.753], [2.286, 4.023, 25.76], [4.073, 9.055, 13.066], [2.286, 0.568, 22.06], [9.283, 4.019, 25.758], [0.539, 9.598, 23.936], [4.029, 1.626, 23.753], [3.706, 8.673, 20.782], [2.285, 6.828, 25.7], [2.192, 4.52, 17.917], [7.535, 1.621, 23.751], [7.522, 0.087, 20.302], [5.709, 0.346, 22.132], [5.836, 2.841, 21.487], [5.643, 9.551, 18.36], [4.295, 0.083, 17.4], [4.194, 9.522, 15.698], [4.024, 6.874, 23.736], [9.501, 9.736, 20.271], [0.538, 8.121, 25.321], [5.788, 9.267, 25.748], [2.286, 0.217, 24.234], [7.536, 9.594, 23.93], [0.919, 8.608, 20.602], [5.75, 5.679, 22.137], [4.035, 9.598, 23.937], [2.307, 10.043, 20.162], [0.536, 2.874, 25.341], [4.148, 1.901, 21.691], [9.288, 6.824, 25.688], [0.57, 1.913, 21.603], [9.286, 5.455, 24.22], [2.286, 5.461, 24.225], [4.142, 6.799, 21.497], [4.138, 0.731, 19.993], [5.79, 4.021, 25.759], [0.55, 0.634, 20.061], [5.098, 1.735, 16.921], [5.785, 6.827, 25.687], [0.538, 1.626, 23.754], [7.536, 2.872, 25.337], [0.402, 3.243, 20.002], [9.02, 8.028, 21.297], [9.285, 9.264, 25.746], [9.409, 0.488, 22.075], [9.234, 4.234, 20.462], [9.288, 0.211, 24.23], [3.752, 5.762, 19.9], [7.535, 6.868, 23.733], [2.023, 4.597, 19.788], [9.308, 5.61, 22.119], [0.622, 0.571, 16.168], [3.188, 7.246, 17.478], [9.374, 7.029, 17.703], [7.709, 6.492, 14.153], [2.931, 0.818, 14.185], [9.358, 9.503, 18.409], [4.444, 3.034, 14.559], [8.126, 7.047, 9.968], [1.018, 9.708, 10.326], [7.833, 1.137, 17.725], [5.642, 3.955, 18.904], [6.057, 7.89, 20.932], [6.469, 0.26, 14.63], [1.974, 2.35, 11.512], [0.962, 4.684, 15.395], [2.502, 10.055, 18.18], [10.371, 9.463, 13.138]]}, "structure_after_r2SCAN": {"cell_angstrom": [10.5, 10.5, 31.0], "elements": "O O Si Si Si Si O Si O O O Si O O O O O O O O Si Si Si Si O O O O O O O Si O O O O O O Si O Si O O O Si Si Si Si O O Si Si Si O O O Si O O O O O O Si Si Si O O O O O O Hf O O O Hf O Hf O O Hf Hf O Hf O O O O Hf O Hf Hf O O O O O O O O O O O O O O O O Hf O O Hf Hf O Hf O O O O Hf Hf Hf O Hf Hf Hf Hf O O O O O O Hf O O O O Hf Hf O O Hf O Rb Rb Rb Rb O O Rb Rb Rb Rb Rb O Rb Rb Rb O O", "tags": "010000111110011101010010010000100010011011011011111011111011000100110000112111222221222122211122112221212111111212222112121212211211222112112121111111111111111111", "positions_angstrom": [[1.488, 1.186, 7.04], [7.008, 1.109, 10.123], [5.208, 3.607, 6.384], [2.001, 6.512, 8.605], [0.108, 1.765, 7.734], [2.524, 10.424, 6.814], [0.46, 5.316, 11.417], [8.978, 2.564, 13.218], [5.6, 2.843, 11.767], [5.602, 0.247, 12.109], [7.516, 3.287, 13.097], [10.142, 4.735, 8.034], [2.964, 9.984, 8.333], [1.292, 7.514, 12.557], [4.08, 9.512, 10.355], [9.685, 2.951, 14.564], [0.076, 7.246, 5.24], [8.676, 0.957, 13.101], [6.92, 10.474, 6.253], [6.487, 9.044, 10.558], [5.449, 0.636, 6.586], [6.545, 5.991, 6.526], [4.6, 5.969, 11.545], [3.738, 6.014, 6.249], [5.057, 3.62, 8.001], [6.748, 4.122, 10.1], [7.717, 6.801, 5.77], [5.443, 2.107, 5.907], [2.614, 6.814, 5.416], [1.752, 9.341, 5.882], [2.061, 7.049, 10.12], [5.653, 4.68, 9.064], [9.348, 0.839, 7.225], [1.266, 7.563, 7.609], [8.895, 9.899, 10.941], [9.539, 5.99, 7.214], [3.376, 6.123, 7.834], [5.019, 7.474, 11.586], [1.698, 6.36, 11.566], [9.103, 8.836, 6.355], [5.087, 9.161, 11.627], [0.314, 1.691, 9.286], [10.342, 3.314, 7.254], [9.797, 3.015, 11.821], [6.786, 4.069, 11.807], [9.23, 7.217, 6.17], [5.665, 1.441, 11.044], [8.842, 9.898, 12.616], [4.527, 5.335, 10.035], [9.36, 4.501, 9.451], [9.599, 4.436, 11.068], [4.172, 0.146, 9.212], [3.166, 10.191, 13.855], [8.27, 5.102, 11.712], [10.477, 7.454, 14.9], [1.998, 9.154, 14.484], [0.725, 8.359, 13.852], [7.96, 9.428, 8.45], [4.269, 1.494, 10.122], [7.774, 8.919, 13.22], [6.523, 4.466, 5.958], [3.907, 4.44, 5.821], [3.986, 0.092, 6.067], [7.572, 10.072, 9.983], [1.427, 7.761, 5.992], [8.323, 10.082, 7.023], [5.731, 5.201, 12.433], [3.064, 5.618, 12.095], [5.176, 6.732, 6.059], [1.083, 5.178, 8.645], [6.45, 5.825, 8.176], [5.37, 0.556, 8.206], [7.42, 2.908, 20.958], [2.452, 4.209, 20.736], [7.383, 5.505, 23.352], [0.218, 6.936, 19.383], [5.511, 10.861, 19.771], [9.103, 4.126, 21.459], [7.384, 9.286, 24.731], [0.388, 8.039, 23.15], [3.883, 5.51, 23.362], [5.634, 6.621, 23.635], [3.882, 9.288, 24.737], [7.686, 6.758, 19.309], [5.634, 1.377, 23.644], [0.384, 5.51, 23.361], [9.133, 2.74, 25.124], [7.882, 3.921, 19.236], [2.132, 2.744, 25.131], [3.883, 4.04, 24.755], [5.634, 2.742, 25.121], [0.215, 8.104, 21.013], [7.342, 7.788, 20.951], [2.066, 7.173, 21.435], [2.134, 10.437, 25.168], [2.133, 5.189, 25.174], [4.162, 9.132, 13.063], [2.135, 1.696, 21.471], [9.13, 5.185, 25.173], [0.386, 10.764, 23.351], [3.876, 2.791, 23.168], [3.574, 9.844, 20.237], [2.132, 7.994, 25.115], [2.347, 5.424, 17.604], [7.382, 2.787, 23.166], [7.368, 1.239, 19.701], [5.545, 1.483, 21.533], [5.667, 3.97, 20.868], [5.503, 10.606, 17.773], [4.098, 1.238, 17.021], [3.894, 10.75, 15.244], [3.871, 8.04, 23.151], [9.322, 10.878, 19.665], [0.385, 9.287, 24.736], [5.636, 10.433, 25.163], [2.134, 1.383, 23.649], [7.384, 10.76, 23.345], [0.747, 9.74, 20.027], [5.614, 6.833, 21.564], [3.882, 10.764, 23.352], [2.124, 11.147, 19.62], [0.383, 4.04, 24.756], [4.008, 3.0, 21.101], [9.135, 7.99, 25.103], [0.399, 3.036, 21.032], [9.133, 6.62, 23.635], [2.133, 6.627, 23.64], [4.026, 7.986, 20.958], [3.989, 1.849, 19.335], [5.636, 5.186, 25.174], [0.376, 1.768, 19.476], [4.875, 2.866, 16.458], [5.632, 7.993, 25.102], [0.385, 2.792, 23.169], [7.383, 4.038, 24.752], [0.281, 4.39, 19.476], [8.861, 9.163, 20.677], [9.132, 10.43, 25.161], [9.242, 1.627, 21.484], [9.093, 5.364, 19.888], [9.135, 1.377, 23.644], [3.659, 6.94, 19.39], [7.382, 8.033, 23.148], [1.95, 5.728, 19.398], [9.156, 6.754, 21.531], [0.373, 0.758, 15.702], [3.04, 8.231, 17.003], [9.153, 8.033, 17.277], [7.892, 6.429, 14.09], [2.536, 0.896, 13.031], [9.138, 10.577, 17.804], [3.995, 3.162, 13.961], [8.205, 7.086, 9.937], [1.217, 10.027, 10.678], [7.756, 2.398, 17.024], [5.409, 5.074, 18.271], [5.921, 9.037, 20.361], [6.566, 0.073, 14.862], [2.075, 2.835, 10.937], [0.87, 4.869, 15.531], [2.279, 11.107, 17.651], [10.352, 9.519, 13.102]]}, "run_times": ["melt and quench of 2 cells with the learned potential PET-MAD, 64 runs (162 atoms): 3,650 to 7,437 s each on 4 vCPUs (AMD EPYC).", "r²SCAN relaxation, 106 runs (162 atoms): 187 to 972 s each on 16 vCPUs (AMD EPYC, Intel Xeon).", "HSE06 single point, 4 runs (162 atoms): 448 to 1,031 s each on 16 vCPUs (AMD EPYC, Intel Xeon).", "r²SCAN relaxation (162 atoms): 435 s on 16 vCPUs (AMD EPYC)."]}